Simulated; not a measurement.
{"formula": "Y4MnSe7", "space_group": "Cm", "property": "dielectric response", "method": {"name": "r²SCAN+rVV10 finite displacements for the vibrations and the Born charges, by forces and Berry phases, and HSE06 perturbation theory for the electronic permittivity, at 0 K, in its magnetic order and averaged over that order's domains", "program": "dft", "known_error": "In our tests of this method on magnetic insulators in which HSE06 gave a value, most of them with a U, the electronic permittivity was typically 5% from the measured one (12 crystals, whose mean errors reached 10%), and the static one typically 7% (15, many measured at room temperature, whose mean errors reached 21%)."}, "notes": ["Perturbation theory here doesn't take r²SCAN with spin, so the electronic permittivity is HSE06's, on the same structure.", "The indices and the reflectance, at normal incidence, hold well below the gap and above the vibrations, and the polarisability is by Clausius and Mossotti's relation. A single permittivity is a mean over directions, and the single index and the reflectance follow from the mean electronic permittivity. The principal indices are listed lowest first, and the birefringence is their spread.", "Tensors have x along a and y in the plane of a and b, and a Born tensor is that of the atom at its site's listed position, with a row for each direction of the field. An element's sites are numbered in the structure's order.", "The listed frequencies are harmonic, at Γ and transverse, with each degenerate set given once. Stability away from Γ wasn't calculated.", "The static permittivity is for a cell that keeps its shape, so it leaves out any part from a piezoelectric strain.", "The remaining notes are on the crystal's structure and ground state.", "Without a U, the gap in r²SCAN+rVV10 of a compound with moments on an open d shell can be several times too narrow.", "r²SCAN+rVV10 can choose the wrong magnetic order, or give one to a crystal that really has none."], "caution": "Some of these results are doubtful; see the notes after them.", "structure": {"cell": {"a": 13.043, "b": 3.947, "c": 11.974, "beta": 105.32}, "sites": [["Y", "2a", 0, 0, 0], ["Y", "2a", 0.121, 0, 0.4387], ["Y", "2a", 0.307, 0, 0.2], ["Y", "2a", 0.6928, 0, 0.794], ["Mn", "2a", 0.8901, 0, 0.5827], ["Se", "2a", 0.0354, 0, 0.7819], ["Se", "2a", 0.2757, 0, 0.6528], ["Se", "2a", 0.3383, 0, 0.9529], ["Se", "2a", 0.5096, 0, 0.5215], ["Se", "2a", 0.6612, 0, 0.0563], ["Se", "2a", 0.7516, 0, 0.3659], ["Se", "2a", 0.967, 0, 0.2224]], "relaxed_in": "r²SCAN+rVV10", "starting_structure": "a guess, made by putting other elements into another crystal's structure, and relaxing or resizing it with learned potentials"}, "values": {"static_permittivity": 27.7, "electronic_permittivity": 7.32, "ionic_permittivity": 20.3, "refractive_index": 2.71, "principal_refractive_indices": [2.666, 2.709, 2.742], "birefringence": 0.077, "reflectance_below_the_gap": 0.212, "electronic_polarisability_Å3_per_formula_unit": 48.1, "static_permittivity_tensor": [[24.4, 0, 10.9], [0, 19.3, 0], [10.9, 0, 39.2]], "electronic_permittivity_tensor": [[7.27, 0, -0.1], [0, 7.52, 0], [-0.1, 0, 7.17]], "born_charges_e": [{"site": "Y1", "mean": 3.98, "tensor": [[4.32, 0, -0.79], [0, 4.07, 0], [-0.39, 0, 3.55]]}, {"site": "Y2", "mean": 3.93, "tensor": [[3.92, 0, 0.28], [0, 4.18, 0], [-0.02, 0, 3.68]]}, {"site": "Y3", "mean": 3.95, "tensor": [[3.64, 0, -0.07], [0, 4.45, 0], [-0.04, 0, 3.74]]}, {"site": "Y4", "mean": 3.85, "tensor": [[3.54, 0, -0.06], [0, 4.41, 0], [-0.12, 0, 3.59]]}, {"site": "Mn", "mean": 2.78, "tensor": [[3.06, 0, 0.14], [0, 2.83, 0], [0.14, 0, 2.45]]}, {"site": "Se1", "mean": -2.51, "tensor": [[-2.64, 0, 0.19], [0, -2.28, 0], [0.22, 0, -2.63]]}, {"site": "Se2", "mean": -2.64, "tensor": [[-2.53, 0, 0.45], [0, -2.86, 0], [0.45, 0, -2.52]]}, {"site": "Se3", "mean": -2.57, "tensor": [[-2.6, 0, -0.35], [0, -3.01, 0], [-0.61, 0, -2.09]]}, {"site": "Se4", "mean": -2.77, "tensor": [[-2.83, 0, 0.33], [0, -3.35, 0], [0.49, 0, -2.12]]}, {"site": "Se5", "mean": -2.66, "tensor": [[-2.63, 0, -0.48], [0, -3.21, 0], [-0.73, 0, -2.13]]}, {"site": "Se6", "mean": -2.68, "tensor": [[-2.53, 0, 0.58], [0, -2.98, 0], [0.76, 0, -2.52]]}, {"site": "Se7", "mean": -2.66, "tensor": [[-2.7, 0, -0.22], [0, -2.26, 0], [-0.15, 0, -3.01]]}], "infrared_active_frequencies_cm-1": [23, 49, 67, 72, 76, 84, 90, 90, 102, 107, 116, 117, 126, 132, 135, 135, 142, 148, 152, 153, 161, 165, 166, 169, 178, 181, 183, 188, 199, 205, 214, 216, 226], "permittivity_that_each_adds": [10.0, 0.0, 0.01, 0.08, 0.42, 0.12, 0.36, 0.04, 0.02, 0.21, 0.13, 0.49, 0.19, 1.56, 0.21, 0.02, 0.47, 0.0, 0.72, 0.44, 0.58, 0.02, 1.42, 0.53, 0.06, 0.48, 0.79, 0.11, 0.37, 0.14, 0.09, 0.16, 0.04], "other_optical_frequencies_cm-1": [], "highest_polar_longitudinal_frequency_cm-1": 253}, "ground_state": {"method": "r²SCAN+rVV10", "program": "dft", "energy_above_hull_meV_per_atom": 22, "magnetic_order": "antiferromagnetic"}, "notes_on_the_results": {"notes": ["Those differ slightly, which adds to the error of any difference between the runs, and can by itself fail a check.", "Of the 20.3 that the ions add to the mean permittivity, 10.0 comes from the vibration at 23 cm⁻¹ (kinetic energy 69% Se and 30% Y). The polar vibrations' mean frequency, weighted by what each adds and taken over inverse squares, is 32 cm⁻¹.", "The lowest optical vibration's kinetic energy is 69% Se and 30% Y, and the highest one's 50% Se and 49% Y.", "Where the gap without exact exchange is narrow or closed, as it is here, HSE06's electronic permittivity can be far off.", "For comparison, the crystal was relaxed again and calculated wholly in PBEsol, with a U of 3.9 eV on Mn, without dispersion forces. Its volume there is 1.8% smaller. Its gap on the k-mesh is then 0.62 eV. That gives a mean electronic permittivity of 9.03 and a static one of 22.6, with the lowest vibration at 36 cm⁻¹. That relaxation, and any run in PBEsol with phonons or Berry phases, count in this record's times, but not in its values."]}, "run_times": {"this_property": ["r²SCAN+rVV10 finite-difference Γ-point phonons with their ground state (24 atoms, 48 k-points, spin-polarised): 65 min on 16 vCPUs (AMD EPYC).", "r²SCAN+rVV10 single point with Berry-phase polarisation, 73 runs (24 atoms, 120 k-points, spin-polarised): 81 s to 6.1 min each on 16 vCPUs, summing to 3.3 h.", "HSE06 single point (24 atoms, 18 k-points, spin-polarised): 91 s on 16 vCPUs (AMD EPYC).", "HSE06 DFPT permittivity and Born charges with their ground state (24 atoms, 18 k-points, further k-points of its own for the field's response, spin-polarised): 5.1 h on 32 vCPUs (Intel Xeon).", "r²SCAN+rVV10 finite-difference Γ-point phonons with their ground state (24 atoms, 160 k-points, spin-polarised): 8.7 h on 16 vCPUs (AMD EPYC).", "PBEsol+U single point, 3 runs (24 atoms, spin-polarised): from 12 s (18 k-points) to 2.5 min (96 k-points) on 16 vCPUs, summing to 3.3 min.", "PBEsol+U relaxation (24 atoms, 32 k-points, spin-polarised, 6 steps): 41 s on 16 vCPUs (AMD EPYC).", "PBEsol+U single point with band energies, 3 runs (24 atoms, 80 k-points, spin-polarised): from 43 s (bands at 15 k-points) to 5.0 min (bands at 129 k-points) on 16 vCPUs, summing to 8.4 min.", "PBEsol+U DFPT Γ-point phonons, permittivity and Born charges with their ground state (24 atoms, 48 k-points, further k-points of its own for the field's response, spin-polarised): 52 min on 16 vCPUs (Intel Xeon).", "Together these used 389 vCPU-hours."]}}